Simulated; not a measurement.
{"formula": "Ga4AsP3", "space_group": "P-43m", "property": "spin–orbit splittings at the band edges", "method": {"name": "r²SCAN with spin–orbit coupling", "program": "dft", "known_error": "In our tests on 11 semiconductors with no atom heavier than tellurium, r²SCAN's split-off energies were typically 5% under the measured ones (in Carrier and Wei, arXiv:cond-mat/0403409), while its gaps are usually too narrow, and its spin splittings have had only one test against measurement (Sakano et al., arXiv:1205.3005)."}, "notes": ["The bands, and so the gap, were made self-consistent with spin–orbit coupling, with no atom moved.", "The remaining notes are on the crystal's structure and ground state.", "The gap in r²SCAN is typically 20 to 30% too narrow, by our tests."], "values": {"r²SCAN_gap_without_the_coupling_eV": 1.57, "r²SCAN_gap_with_the_coupling_eV": 1.52, "valence_top_at": "Γ", "conduction_bottom_at": "Γ", "valence_split_off_energy_eV": 0.15, "valence_spin_splitting_meV": 0, "conduction_spin_splitting_meV": 0, "conduction_spin_splitting_coefficient_α_eV_Å": "under 0.05"}, "measured": ["Measured on GaP0.75As0.25 (alloy, F-43m): band gap 2.12 eV (300 K, indirect, single-crystal epitaxial film, optical measurement)."], "structure": {"cell": {"a": 5.505}, "sites": [["Ga", "4e", 0.2542, 0.2542, 0.2542], ["As", "1a", 0, 0, 0], ["P", "3c", 0, 0.5, 0.5]], "relaxed_in": "r²SCAN", "starting_structure": "an ordered model of a disordered alloy, made by putting other elements into a structure from the Materials Project or the Crystallography Open Database and relaxing it with the learned potential PET-OMat"}, "ground_state": {"method": "r²SCAN", "program": "dft", "energy_above_hull_meV_per_atom": 6, "magnetic_order": "none"}, "notes_on_the_results": {"notes": ["Without the coupling, the valence edge at Γ is a threefold level. With it, the edge there is fourfold, counting spins, and a twofold level lies 152 meV lower, which is the split-off energy.", "Without the coupling, the conduction edge isn't a threefold level that lies clear of the other bands, so it gets no split-off energy.", "Spins at the valence edge: the band's two branches lie within 1 meV of each other. At Γ the level is fourfold, or nearly, so no one linear coefficient describes it.", "Spins at the conduction edge: the band's two branches lie within 1 meV of each other. Near Γ they have no splitting that is linear in k, or one with a coefficient under 0.05 eV Å."]}, "run_times": {"this_property": ["r²SCAN+SOC single point with band energies (8 atoms, 54 k-points, with a search for the band edges over many further k-points): 11 s on 16 vCPUs (AMD EPYC)."]}}